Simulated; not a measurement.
{"formula": "(NH4)2NaAlF6", "space_group": "Fm-3m", "property": "band gap under pressure", "method": {"name": "r²SCAN, from cells of slightly less and more volume with the shape and atoms relaxed, at 0 K", "program": "dft", "known_error": "In our tests of r²SCAN on nine mostly stiff crystals without moments, the gap's dE/d ln V was on average 1.0 eV from the measured one and its dE/dP 7 meV per GPa, though a soft crystal's error per GPa can be many times that."}, "notes": ["The remaining notes are on the crystal's structure and ground state.", "The gap in r²SCAN is typically 20 to 30% too narrow, by our tests."], "structure": {"cell": {"a": 8.364}, "sites": [["Na", "4a", 0, 0, 0], ["Al", "4b", 0.5, 0.5, 0.5], ["N", "8c", 0.25, 0.25, 0.25], ["H", "32f", 0.3204, 0.3204, 0.3204], ["F", "24e", 0.2832, 0, 0]], "relaxed_in": "r²SCAN", "starting_structure": "a measured one from the Crystallography Open Database"}, "values": {"gap_slope_with_pressure_meV_per_GPa": 144, "gap_slope_with_log_volume_eV": -6.63, "least_direct_gap_slope_with_log_volume_eV": -6.63, "hydrostatic_bulk_modulus_GPa": 46.0}, "ground_state": {"method": "r²SCAN", "program": "dft", "energy_above_hull_meV_per_atom": 0, "band_gap_eV": 7.63, "magnetic_order": "none"}, "notes_on_the_results": {"notes": ["With 2% less and more volume (steps of 0.02 in ln V), and the shape and atoms relaxed, the pressure changes by +0.97 and −0.87 GPa, which is a bulk modulus of 46.0 GPa.", "The r²SCAN gap changes by +134 meV when squeezed and by −131 meV when stretched, so dE/d ln V is −6.63 eV and dE/dP is 144.2 meV per GPa.", "The gap stays direct, so the least direct gap has nearly the same slope."]}, "run_times": {"this_property": ["r²SCAN relaxation in a fixed cell, 3 runs (18 atoms, 7×7×7 k-mesh): from 5 s (1 step) to 10 s (4 steps) on 16 vCPUs (AMD EPYC), summing to 23 s.", "r²SCAN single point with band energies, 3 runs (18 atoms, 4×4×4 k-mesh, bands at 22 k-points): 5 to 9 s each on 4 vCPUs (AMD EPYC), summing to 20 s.", "Together these used 7.5 vCPU-minutes."]}}